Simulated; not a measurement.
{"formula": "La4SnGeTe2", "space_group": "P2/m", "property": "Bader charges", "method": {"name": "r²SCAN+rVV10, with Bader's analysis of the density", "program": "our DFT code", "known_error": "In our tests on over 100 crystals, our DFT code's and VASP's mean charges of an element differed by 0.01 e in the median, and by about 0.3 e at most, in perchlorates, where our DFT code's match a calculation with all the electrons."}, "notes": ["A Bader charge is not an oxidation state: in a salt it's usually smaller, and in an alloy it also counts how the atoms share the space.", "Our own script averages the atoms' charges, and gives any maximum of the density on a bond between two like atoms of a non-metal or metalloid to those atoms.", "Electrons between the atoms, as in an electride, count as an atom's unless the density has a maximum there.", "The values leave out spin–orbit coupling."], "values": {"mean_charges_e": {"La": 1.55, "Sn": -1.72, "Ge": -1.87, "Te": -1.31}, "mean_basin_volumes_Å3": {"La": 24.8, "Sn": 43.8, "Ge": 39.1, "Te": 44.2}}, "structure": {"cell": {"a": 7.911, "b": 4.541, "c": 7.967, "beta": 109.19}, "sites": [["La", "2m", 0.2647, 0, 0.7719], ["La", "2n", 0.2529, 0.5, 0.2346], ["Sn", "1a", 0, 0, 0], ["Ge", "1e", 0.5, 0.5, 0], ["Te", "1f", 0, 0.5, 0.5], ["Te", "1g", 0.5, 0, 0.5]], "relaxed_in": "r²SCAN+rVV10", "starting_structure": "a calculated one from the Alexandria database"}, "ground_state": {"method": "r²SCAN+rVV10", "program": "our DFT code", "energy_above_hull_meV_per_atom": 32, "magnetic_order": "none"}, "run_times": {"this_property": ["Our DFT code, r²SCAN+rVV10 single point with Bader charges (8 atoms, 336 k-points): 24 s on 16 vCPUs (AMD EPYC)."]}}